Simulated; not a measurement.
{"formula": "KInP", "space_group": "C2/m", "property": "band gap under pressure", "method": {"name": "r²SCAN+rVV10, from cells of slightly less and more volume with the shape and atoms relaxed, at 0 K", "program": "dft", "known_error": "In our tests of r²SCAN on nine mostly stiff crystals without moments, the gap's dE/d ln V was on average 1.0 eV from the measured one and its dE/dP 7 meV per GPa, though a soft crystal's error per GPa can be many times that."}, "caution": "The crystal's structure or ground state is in some doubt; see the notes after the results.", "structure": {"cell": {"a": 10.912, "b": 4.2, "c": 7.631, "beta": 100.89}, "sites": [["K", "4i", 0.1196, 0, 0.3348], ["In", "4i", 0.3779, 0, 0.0508], ["P", "4i", 0.1825, 0, 0.777]], "relaxed_in": "r²SCAN+rVV10", "starting_structure": "a calculated one from the Alexandria database"}, "values": {"gap_slope_with_pressure_meV_per_GPa": 68.8, "gap_slope_with_log_volume_eV": -2.21, "least_direct_gap_slope_with_log_volume_eV": -3.84, "hydrostatic_bulk_modulus_GPa": 32.1}, "ground_state": {"method": "r²SCAN+rVV10", "program": "dft", "energy_above_hull_meV_per_atom": 0, "band_gap_eV": 0.94, "magnetic_order": "none"}, "notes_on_the_results": {"notes": ["With 2% less and more volume (steps of 0.02 in ln V), and the shape and atoms relaxed, the pressure changes by +0.68 and −0.61 GPa, which is a bulk modulus of 32.1 GPa. Each 1% of volume changes a by 0.25%, b by 0.32% and c by 0.42%, and the angles too.", "The r²SCAN+rVV10 gap changes by +46 meV when squeezed and by −43 meV when stretched, so dE/d ln V is −2.21 eV and dE/dP is 68.8 meV per GPa.", "The least direct gap changes by +79 meV when squeezed and by −75 meV when stretched, so its dE/d ln V is −3.84 eV and its dE/dP is 119.5 meV per GPa.", "The remaining notes are on the crystal's structure and ground state.", "At its size, the gap in r²SCAN+rVV10 is typically 20 to 40% too narrow, by our tests, and can be under half the real one."]}, "run_times": {"this_property": ["r²SCAN+rVV10 relaxation in a fixed cell, 7 runs (6 atoms, 225 k-points): from 3 s (1 step) to 20 s (5 steps) on 16 vCPUs, summing to 70 s.", "r²SCAN+rVV10 single point with band energies, 3 runs (6 atoms, bands at 67 k-points): from 13 s (60 k-points) to 21 s (162 k-points) on 4 vCPUs (Intel Xeon), summing to 49 s.", "Together these used 22 vCPU-minutes."]}}